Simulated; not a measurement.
{"formula": "ZnInGaTeSe3", "space_group": "P1", "property": "piezoelectric response", "method": {"name": "r²SCAN+rVV10, from the Berry phases and stresses of strained cells, the Born charges and the vibrations at Γ, at 0 K, with the response to a field in r²SCAN", "program": "dft", "known_error": "In our tests of r²SCAN on three crystals like wurtzite, d₃₃ was 2 to 20% from the measured one, and a soft crystal's coefficients, or those whose electrons' and atoms' parts largely cancel, can be much further off."}, "notes": ["The coefficients are the independent ones of one domain, in Voigt's notation, with x along a and y in the plane of a and b. e is for a held strain, and d for a free crystal. Both change sign in the inverted crystal.", "The values leave out spin–orbit coupling.", "The remaining notes are on the crystal's structure and ground state.", "The gap in r²SCAN+rVV10 is typically 20 to 30% too narrow, by our tests.", "With spin–orbit coupling a gap in r²SCAN+rVV10 is usually too narrow, so it needn't be nearer the real one than the gap without."], "structure": {"cell": {"a": 5.818, "b": 5.825, "c": 6.868, "alpha": 113.88, "beta": 113.8, "gamma": 91.31}, "sites": [["Zn", "1a", 0, 0, 0], ["In", "1a", 0.4862, 0.5177, 0.0031], ["Ga", "1a", 0.2585, 0.7765, 0.5142], ["Te", "1a", 0.8811, 0.3746, 0.2923], ["Se", "1a", 0.0983, 0.1192, 0.7326], ["Se", "1a", 0.3786, 0.9176, 0.2747], ["Se", "1a", 0.6223, 0.636, 0.7316]], "relaxed_in": "r²SCAN+rVV10", "starting_structure": "a calculated one from the Open Quantum Materials Database"}, "values": {"largest_longitudinal_e_C_per_m2": 0.25, "largest_longitudinal_d_pC_per_N": 3.9, "largest_shear_d_pC_per_N": 7.6, "size_of_hydrostatic_d_pC_per_N": 0.5, "largest_longitudinal_g_mV_m_per_N": 41.9, "largest_thickness_coupling_k2_percent": 0.8, "largest_shear_thickness_coupling_k2_percent": 1.4, "largest_clamped_film_e31f_C_per_m2": 0.2, "largest_harvesting_figure_GPa": 0.4, "e_C_per_m2": {"e11": 0.03, "e12": 0.01, "e13": 0.02, "e14": -0.12, "e15": 0.04, "e16": 0.0, "e21": 0.03, "e22": 0.03, "e23": 0.02, "e24": -0.08, "e25": -0.13, "e26": 0.02, "e31": 0.04, "e32": -0.05, "e33": 0.0, "e34": 0.02, "e35": 0.03, "e36": -0.18}, "d_pC_per_N": {"d11": 1.0, "d12": -0.4, "d13": -0.2, "d14": -3.7, "d15": 1.4, "d16": 0.1, "d21": 0.1, "d22": 0.4, "d23": -0.3, "d24": -2.7, "d25": -4.2, "d26": 0.7, "d31": 2.1, "d32": -1.5, "d33": -0.3, "d34": 0.7, "d35": 1.4, "d36": -6.6}}, "ground_state": {"method": "r²SCAN+rVV10", "program": "dft", "energy_above_hull_meV_per_atom": 19, "magnetic_order": "none"}, "notes_on_the_results": {"notes": ["Elastic constants, with the atoms free and no field: C₁₁ = 56.0, C₁₂ = 27.4, C₁₃ = 33.0, C₂₂ = 57.2, C₂₃ = 33.2, C₃₃ = 58.1, C₄₄ = 32.3, C₅₅ = 31.8 and C₆₆ = 28.2 GPa, among others.", "The longitudinal e is largest in size along (x, y, z) = (−0.47, −0.66, 0.58), at −0.25 C/m². Of that, +0.58 comes from the electrons with the atoms held, and −0.83 from the atoms' shifts.", "A plate's most nearly longitudinal thickness vibration has a coupling k² of up to 0.8%, with the plate's normal along (x, y, z) = (−0.47, −0.69, 0.55). Along it, the static permittivity with the cell held is 10.3, and the stiffness against stretching is 87 GPa. A shear thickness vibration's k² is up to 1.4%, with the normal along (x, y, z) = (0.19, −0.68, 0.70). Its motion is along (x, y, z) = (0.98, 0.15, −0.10), with an e of 0.19 C/m² in size and a stiffness at zero field of 26.8 GPa. The static permittivity along that normal is 10.6.", "In a film that its substrate holds in the plane, the transverse coefficient e₃₁,f, which is the charge on its faces for a stretch in the plane, is up to 0.20 C/m² in size, with the film's normal along (x, y, z) = (0.07, 0.00, 1.00). With that normal, e₃₁,f is −0.20 C/m² for a stretch along (x, y, z) = (0.60, 0.80, −0.04), against +0.19 for one across that. Of the −0.20, +0.51 comes from the electrons with the atoms held, and −0.71 from the atoms' shifts, to which the vibration at 203 cm⁻¹ (39% Se, 34% Zn and 25% In, by kinetic energy) gives −0.41. The harvesting figure e₃₁,f²/ε is up to 0.40 GPa, with the normal along (x, y, z) = (0.06, 0.00, 1.00), where the film's relative permittivity is 10.7.", "In size, the largest longitudinal d is 3.9 pC/N, along (x, y, z) = (−0.45, −0.68, 0.58). The largest voltage coefficient g of a plate with electrodes on its faces, which is d over the free crystal's permittivity, both along its normal, is 41.9 mV m/N, along (x, y, z) = (−0.46, −0.68, 0.58). The largest shear coefficient of any cut is 7.6 pC/N in size, with the field along (x, y, z) = (0.00, 0.03, 1.00), and the shear in the plane normal to the field. The hydrostatic coefficient, which is the polarisation that an equal pressure on all sides gives, is 0.5 pC/N in size."]}, "run_times": {"this_property": ["r²SCAN+rVV10 finite-difference Γ-point phonons with their ground state (7 atoms, 96 k-points): 1.9 min on 16 vCPUs (AMD EPYC).", "r²SCAN DFPT permittivity and Born charges with their ground state (7 atoms, 96 k-points, 294-point k-mesh for the density and further k-points of its own for the field's response): 1.9 min on 16 vCPUs (AMD EPYC).", "r²SCAN+rVV10 single point with Berry-phase polarisation, 13 runs (7 atoms, 180 k-points): 11 to 17 s each on 16 vCPUs (AMD EPYC), summing to 2.9 min.", "Together these used 1.8 vCPU-hours."]}}